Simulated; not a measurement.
{"formula": "Sr2Bi2O2Se3", "space_group": "C2/m", "property": "surface energy and band edges", "of": {"face": "(0 1 0)", "termination": "Se (out of Sr2Bi2O2Se3), with Sr2Bi2O2Se2 (out of Sr2Bi2O2Se3) at 2.05 Å and Sr2Bi2O2Se3 at 4.10 Å beneath it as cut"}, "method": {"name": "r²SCAN on a slab, with HSE06 for the band edges that are marked so", "program": "dft", "known_error": "In our tests on ten faces, ionisation energies were on average 0.4 eV off in HSE06 and 0.8 in r²SCAN, and up to 1.1 and 1.7 too low (MgO), and seven faces' affinities 0.3 and 0.4 eV off on average, and up to 0.9 and 1.2; the surface energy is untested."}, "notes": ["The band edges are the crystal's own, and leave out the face's states in the gap.", "The cut isn't flat, but goes round some atoms.", "The cut breaks 7.4 Bi–Se (2.90 to 2.99 Å), 7.4 Sr–Se (3.44 to 3.54 Å) and 3.7 Sr–O (2.47 Å) bonds per nm², for the two new faces together.", "The slab is bare and stoichiometric. A learned potential (PET-OMat) chose its cut and starting positions, from which r²SCAN relaxed it, with its middle held. A reconstruction may have been missed.", "The remaining notes are on the crystal's structure and ground state.", "Without spin–orbit coupling, the gap in r²SCAN of a compound of Pb, Bi or Po can be far wider than the real one, as it is in PbTe and Bi₂Te₃.", "With spin–orbit coupling a gap in r²SCAN is usually too narrow, so it needn't be nearer the real one than the gap without."], "caution": "Some of these results are doubtful; see the notes after them.", "structure": {"cell": {"a": 13.566, "b": 4.101, "c": 9.581, "beta": 123.17}, "sites": [["Sr", "4i", 0.1069, 0, 0.3977], ["Bi", "4i", 0.3086, 0, 0.8624], ["O", "4i", 0.3126, 0, 0.6479], ["Se", "2a", 0, 0, 0], ["Se", "4i", 0.3714, 0, 0.2858]], "relaxed_in": "r²SCAN", "starting_structure": "a measured one from the Crystallography Open Database", "slab": {"atoms": 72, "thickness_A": 16.4, "surface_cell": {"a": 9.58, "b": 11.56, "gamma": 79.2}}}, "values": {"surface_energy_J_per_m2": 0.55, "ionisation_energy_eV": 5.12, "electron_affinity_eV": 3.64, "ionisation_energy_hse06_eV": 5.28, "electron_affinity_hse06_eV": 3.59, "gap_at_face_eV": 1.37, "empty_surface_states_below_conduction_bottom_eV": 0.12, "tensile_surface_stress_averaged_over_directions_N_per_m": 0.0, "outer_atoms_move_out_from_slab_middle_A": {"Se": -0.27}}, "ground_state": {"method": "r²SCAN", "program": "dft", "energy_above_hull_meV_per_atom": 0, "magnetic_order": "none"}, "notes_on_the_results": {"notes": ["Relaxing moves Se atoms by up to 1.1 Å, so the values are of a face that has rearranged, and may no longer end as it was cut.", "The surface energy isn't converged with thickness: a thinner slab gives 0.64 J/m².", "The gap at the face isn't converged with thickness: a thinner slab's is at most 0.51 eV.", "The surface stress isn't converged with thickness: a thinner slab gives 0.2 N/m.", "The values leave out spin–orbit coupling, which takes the crystal's gap from 1.48 to 1.03 eV, and can move both band edges.", "The remaining notes are on the crystal's structure and ground state.", "The crystal's relaxation began in space group P2_1/c with 18 atoms in the primitive cell, and ended within 0.03 Å of the higher symmetry of space group C2/m."]}, "run_times": {"this_property": ["The learned potential PET-OMat, first guess at the structure, which DFT may not use (9 atoms): 8 s on 4 vCPUs (AMD EPYC).", "The learned potential PET-OMat, screening and relaxations of candidate slabs, 3 runs (at most 128 atoms): from 34 s (1 face) to 4.0 min (14 faces) on 16 vCPUs, summing to 5.5 min.", "r²SCAN relaxation in a fixed cell, 6 runs (cell with vacuum): from 9 s (18 atoms, 8 k-points, 6 steps) to 2.0 min (54 atoms, 6 k-points, 9 steps) on 16 vCPUs, summing to 5.2 min.", "r²SCAN single point, 6 runs: from 7 s (9 atoms, 60 k-points) to 22 s (36 atoms, 4 k-points, cell with vacuum) on 4 vCPUs (AMD EPYC), summing to 89 s.", "r²SCAN single point, 6 runs (cell with vacuum): from 15 s (27 atoms, 15 k-points) to 75 s (72 atoms, 9 k-points) on 16 vCPUs, summing to 3.4 min.", "r²SCAN single point with band energies, 3 runs (cell with vacuum): from 24 s (27 atoms, 15 k-points, bands at 35 k-points) to 3.4 min (72 atoms, 9 k-points, bands at 14 k-points) on 16 vCPUs, summing to 4.7 min.", "r²SCAN single point with band energies, 2 runs (9 atoms, bands at 1 k-point): 6 s (81 k-points) and 13 s (36 k-points) on 4 vCPUs.", "HSE06 single point with band energies (9 atoms, 81 k-points, bands at 5 k-points): 30 s on 16 vCPUs (AMD EPYC).", "HSE06 single point, 3 runs (cell with vacuum): from 33 s (18 atoms, 6 k-points) to 2.1 min (45 atoms, 4 k-points) on 16 vCPUs (AMD EPYC), summing to 3.5 min.", "Together these used 6.2 vCPU-hours.", "These runs were for 3 cuts of its faces together."]}}